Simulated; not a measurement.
{"formula": "RhPd2Cu9", "space_group": "P4/mmm", "property": "plasma frequency and Fermi velocity", "method": {"name": "r²SCAN", "program": "The DFT code and BoltzTraP2 26.3.1", "known_error": "In our tests on 28 metals, its plasma frequencies missed the measured ones by 13% in the median and were mostly too high, most of all in the magnets Fe and FeSn, at 1.7 and 2.6 times the measured."}, "notes": ["BoltzTraP2 interpolated the bands from 5967 irreducible k-points. The sums over the Fermi surface are at 300 K, without spin–orbit coupling. The plasma frequency is Drude's, unscreened. All electrons are taken to have one mean free path λ, which isn't calculated. Correlations that make electrons heavier are left out."], "structure": {"cell": {"a": 3.658, "c": 11.034}, "sites": [["Rh", "1a", 0, 0, 0], ["Pd", "2g", 0, 0, 0.3328], ["Cu", "1c", 0.5, 0.5, 0], ["Cu", "2e", 0, 0.5, 0.5], ["Cu", "2h", 0.5, 0.5, 0.3328], ["Cu", "4i", 0, 0.5, 0.165]], "relaxed_in": "r²SCAN", "starting_structure": "a calculated one from the Alexandria database"}, "values": {"plasma_frequency_eV": 5.67, "rms_fermi_velocity_1e5_m_per_s": 5.67, "resistivity_times_mean_free_path_1e-16_ohm_m2": 9.52, "lowest_plasma_frequency_eV": 5.62, "highest_plasma_frequency_eV": 5.69, "resistivity_times_mean_free_path_along_best_axis_1e-16_ohm_m2": 9.48, "resistivity_times_mean_free_path_along_worst_axis_1e-16_ohm_m2": 9.62}, "ground_state": {"method": "r²SCAN", "program": "dft", "energy_above_hull_meV_per_atom": 18, "magnetic_order": "none"}, "notes_on_the_results": {"notes": ["The plasma frequency is 5.69 eV in the ab plane and 5.62 along c, with a root mean square of 5.67. On their own k-mesh, these sums have 0.47 states per eV and atom at the Fermi level.", "The resistivity times λ is 9.48 × 10⁻¹⁶ Ω m² in the ab plane and 9.62 along c, with a harmonic mean of 9.52."]}, "run_times": {"this_property": ["r²SCAN single point with band energies (12 atoms, 288 k-points, bands at 60 k-points): 16 s on 4 vCPUs (AMD EPYC).", "r²SCAN single point with band energies, 22 runs (12 atoms, 288 k-points): from 11 s (bands at 140 k-points) to 29 s (bands at 320 k-points) on 16 vCPUs, summing to 7.2 min.", "BoltzTraP2, band interpolation and Boltzmann transport, 5 runs (12 atoms, 9 bands): from 12 s (355 irreducible k-points) to 41 s (2,223 irreducible k-points) on 4 vCPUs (Intel Xeon), summing to 97 s.", "BoltzTraP2, band interpolation and Boltzmann transport (12 atoms, 9 bands, 5,967 irreducible k-points): 3.2 min on 32 vCPUs (AMD EPYC).", "Together these used 3.8 vCPU-hours."]}}